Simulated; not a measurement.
{"material": "Ca(001) on W₂B(101) (CuAl₂ structure)", "family": "metal films on borides", "design": {"metal": "Ca(001)", "substrate": "W2B(101)"}, "interface": "Ca(001) on W₂B(101) (CuAl₂ structure)", "metal_structure": "fcc", "model": "A clean film on a clean face, at 0 K. It is strained to a common cell with at least six of its atoms to a layer, and never to a smaller one or a multiple of that, even where the two lattices match, so it usually meets the face at many different sites. The work of adhesion is the work to part them, or twice the metal's surface energy if that is less. The contact angle follows from it by the Young–Dupré equation.", "method": "r²SCAN+rVV10 with PAW at 450 eV, in the DFT code. The learned potential PET-MAD searched for the face's reconstruction and the film's placing, and DFT relaxed the lowest that it found, with the ceramic's lower half held and the film's outer layers rigid. There is no dipole correction. Each material's crystal and surface energy, and an insulator's band edges, were calculated once beforehand, and aren't among this design's timed runs.", "check_against_measurements": {"summary": "The work of adhesion was compared with published wetting, mostly read at second hand (Samsonov 1973, Passerone 2006 and 2007, and others). Nearly all is of liquid drops, whose works were divided by 0.78, the median ratio of the liquids' measured tensions to the calculated surface energies. On 18 pairs, changes were 1.21 J/m² off, against 1.36 for predicting none. All 18 were calculated to wet fully, though 13 were measured at over 90°, perhaps on oxidised faces. Each value is then twice the metal's surface energy, whatever the substrate. With one disputed pair, Cu on TiB₂, the method is no better than predicting no change. The height is unchecked. Those pairs are all on TiB₂, ZrB₂ and HfB₂, so the other borides are unchecked, as are films of Sb, Bi and compounds.", "properties": {"work of adhesion": {"bar": "missed, with an error in a change of 1.21 J/m² where at most 0.45 was allowed, and 55% of signs right where 80% were needed", "least_change_taken_as_resolved": "1.3 J/m²"}}}, "caution": "Some of these results are doubtful; see the notes after them.", "work_of_adhesion_J_per_m2": 1.1, "work_to_part_J_per_m2": 2.3, "work_to_part_before_sides_relax_J_per_m2": 2.62, "work_to_part_by_PET_MAD_J_per_m2": 1.95, "given_back_as_sides_relax_J_per_m2": {"film": 0.23, "ceramic": 0.08}, "contact_angle_degrees": 0, "metal_surface_energy_J_per_m2": 0.55, "ceramic_surface_energy_mean_of_both_faces_J_per_m2": 3.9, "first_layer_above_highest_ceramic_atom_angstrom": 2.19, "first_layer_to_nearest_ceramic_atom": {"Ca–W": {"least_angstrom": 2.98, "mean_angstrom": 3.06, "film_atoms": 8, "film_atoms_near_the_least": 8, "near_means_within_angstrom": 0.35}, "Ca–B": {"least_angstrom": 2.67, "mean_angstrom": 2.91, "film_atoms": 8, "film_atoms_near_the_least": 6, "near_means_within_angstrom": 0.35}}, "in_the_top_angstrom_of_a_cell_of_the_bare_face": "2 W and 1 B", "area_angstrom2": 121.6, "film_principal_strains": [0.0005, -0.0126], "angle_as_laid_between_film_shortest_in_plane_bond_and_face_shortest_repeat_degrees": 8.1, "k_mesh": [5, 1, 1], "crystals": ["W₂B is indexed in I4/mcm, with a = 5.551 Å, c = 4.748 Å, as DFT relaxed it. It started from the Crystallography Open Database's entry 1511333, which PET-MAD relaxed first."], "structure_relaxed_by_PET_MAD": {"cell_angstrom": [[3.358, 4.42, 0.0], [-17.448, 13.259, 0.0], [0.0, 0.0, 31.246]], "elements": ["W", "W", "W", "W", "W", "W", "B", "B", "B", "B", "B", "B", "W", "W", "W", "W", "W", "W", "W", "W", "W", "W", "W", "W", "B", "B", "B", "B", "B", "B", "W", "W", "W", "W", "W", "W", "W", "W", "W", "W", "W", "W", "B", "B", "B", "B", "B", "B", "W", "W", "W", "W", "W", "W", "W", "W", "W", "W", "W", "W", "B", "B", "B", "B", "B", "B", "W", "W", "W", "W", "W", "W", "W", "W", "W", "W", "W", "W", "B", "B", "B", "B", "B", "B", "W", "W", "W", "W", "W", "W", "W", "W", "W", "W", "W", "W", "B", "B", "B", "B", "B", "B", "W", "W", "W", "W", "W", "W", "Ca", "Ca", "Ca", "Ca", "Ca", "Ca", "Ca", "Ca", "Ca", "Ca", "Ca", "Ca", "Ca", "Ca", "Ca", "Ca", "Ca", "Ca", "Ca", "Ca", "Ca", "Ca", "Ca", "Ca", "Ca", "Ca", "Ca", "Ca", "Ca", "Ca", "Ca", "Ca"], "positions_angstrom": [[-9.125, 12.673, 5.5], [-13.713, 12.673, 5.5], [-3.309, 8.253, 5.5], [-7.897, 8.253, 5.5], [2.507, 3.834, 5.5], [-2.08, 3.834, 5.5], [-11.342, 12.121, 5.567], [-15.929, 12.121, 5.567], [-5.526, 7.701, 5.567], [-10.113, 7.701, 5.567], [0.29, 3.282, 5.567], [-4.297, 3.282, 5.567], [-10.263, 10.007, 5.92], [-11.492, 14.427, 5.92], [-4.447, 5.588, 5.92], [-5.675, 10.007, 5.92], [-16.079, 14.427, 5.92], [0.141, 5.588, 5.92], [-7.956, 10.713, 7.037], [-12.544, 10.713, 7.037], [-2.14, 6.293, 7.037], [-6.728, 6.293, 7.037], [-13.772, 15.132, 7.037], [-0.912, 1.873, 7.037], [-12.597, 13.082, 7.468], [-17.184, 13.082, 7.468], [-6.781, 8.662, 7.468], [-11.368, 8.662, 7.468], [-0.965, 4.243, 7.468], [-5.552, 4.243, 7.468], [-10.292, 12.485, 7.722], [-14.879, 12.485, 7.722], [-4.476, 8.066, 7.722], [-9.063, 8.066, 7.722], [1.34, 3.646, 7.722], [-3.247, 3.646, 7.722], [-10.279, 10.122, 8.917], [-11.508, 14.541, 8.917], [-4.463, 5.702, 8.917], [-5.691, 10.122, 8.917], [-16.095, 14.541, 8.917], [0.125, 5.702, 8.917], [-7.987, 9.555, 9.205], [-12.574, 9.555, 9.205], [-2.171, 5.136, 9.205], [-6.758, 5.136, 9.205], [-13.803, 13.975, 9.205], [-0.942, 0.716, 9.205], [-8.063, 11.915, 9.494], [-12.65, 11.915, 9.494], [-2.247, 7.495, 9.494], [-6.834, 7.495, 9.494], [-13.879, 16.334, 9.494], [-1.018, 3.076, 9.494], [-10.362, 12.52, 10.749], [-14.955, 12.522, 10.743], [-4.545, 8.114, 10.737], [-9.136, 8.12, 10.749], [1.266, 3.689, 10.751], [-3.313, 3.686, 10.744], [-9.178, 10.452, 11.012], [-13.761, 10.436, 10.975], [-3.358, 6.03, 10.983], [-7.952, 6.037, 10.993], [-15.0, 14.862, 10.99], [-2.134, 1.612, 11.007], [-11.478, 9.904, 11.332], [-12.714, 14.324, 11.322], [-5.663, 5.504, 11.318], [-6.895, 9.925, 11.326], [0.144, 1.07, 11.332], [-1.075, 5.496, 11.329], [-8.154, 11.968, 12.535], [-12.766, 11.952, 12.504], [-2.345, 7.558, 12.5], [-6.926, 7.563, 12.503], [-13.991, 16.374, 12.508], [-1.112, 3.129, 12.524], [-10.523, 11.42, 12.885], [-11.763, 15.836, 12.879], [-4.691, 7.02, 12.865], [-5.906, 11.44, 12.857], [1.127, 2.577, 12.88], [-0.102, 7.017, 12.883], [-9.254, 9.376, 13.202], [-10.493, 13.789, 13.144], [-3.455, 4.967, 13.145], [-4.662, 9.383, 13.155], [-15.079, 13.784, 13.153], [1.128, 4.956, 13.183], [-11.57, 9.966, 14.425], [-12.817, 14.347, 14.375], [-5.756, 5.556, 14.378], [-6.947, 9.974, 14.377], [0.05, 1.094, 14.361], [-1.205, 5.543, 14.355], [-11.552, 12.266, 14.476], [-12.776, 16.672, 14.508], [-5.706, 7.855, 14.517], [-6.96, 12.288, 14.615], [0.098, 3.441, 14.648], [-1.119, 7.853, 14.523], [-9.253, 11.806, 14.8], [-13.844, 11.724, 14.774], [-3.374, 7.366, 14.769], [-7.951, 7.338, 14.768], [-15.049, 16.195, 14.802], [-2.147, 2.964, 14.792], [-8.888, 9.28, 16.845], [-4.846, 9.148, 16.783], [-12.042, 12.336, 17.12], [-8.757, 13.124, 17.485], [-16.911, 15.241, 17.244], [-12.786, 16.063, 17.144], [-21.278, 18.141, 16.791], [-17.052, 18.581, 16.889], [-6.535, 11.031, 20.075], [-6.083, 7.072, 20.005], [-10.858, 14.432, 20.29], [-10.348, 10.569, 20.283], [-15.17, 17.556, 20.184], [-14.634, 13.783, 20.149], [-19.654, 20.838, 20.022], [-19.1, 16.976, 20.09], [-8.178, 8.796, 22.972], [-4.318, 9.348, 22.972], [-12.54, 12.11, 22.972], [-8.68, 12.663, 22.972], [-16.902, 15.425, 22.972], [-13.042, 15.978, 22.972], [-21.264, 18.74, 22.972], [-17.404, 19.292, 22.972], [-6.499, 11.006, 25.746], [-5.997, 7.138, 25.746], [-10.861, 14.32, 25.746], [-10.359, 10.453, 25.746], [-15.223, 17.635, 25.746], [-14.721, 13.768, 25.746], [-19.585, 20.95, 25.746], [-19.083, 17.082, 25.746]]}, "structure_relaxed_by_DFT": {"cell_angstrom": [[3.358, 4.42, 0.0], [-17.448, 13.259, 0.0], [0.0, 0.0, 31.246]], "elements": ["W", "W", "W", "W", "W", "W", "B", "B", "B", "B", "B", "B", "W", "W", "W", "W", "W", "W", "W", "W", "W", "W", "W", "W", "B", "B", "B", "B", "B", "B", "W", "W", "W", "W", "W", "W", "W", "W", "W", "W", "W", "W", "B", "B", "B", "B", "B", "B", "W", "W", "W", "W", "W", "W", "W", "W", "W", "W", "W", "W", "B", "B", "B", "B", "B", "B", "W", "W", "W", "W", "W", "W", "W", "W", "W", "W", "W", "W", "B", "B", "B", "B", "B", "B", "W", "W", "W", "W", "W", "W", "W", "W", "W", "W", "W", "W", "B", "B", "B", "B", "B", "B", "W", "W", "W", "W", "W", "W", "Ca", "Ca", "Ca", "Ca", "Ca", "Ca", "Ca", "Ca", "Ca", "Ca", "Ca", "Ca", "Ca", "Ca", "Ca", "Ca", "Ca", "Ca", "Ca", "Ca", "Ca", "Ca", "Ca", "Ca", "Ca", "Ca", "Ca", "Ca", "Ca", "Ca", "Ca", "Ca"], "positions_angstrom": [[-9.125, 12.673, 5.5], [-13.713, 12.673, 5.5], [-3.309, 8.253, 5.5], [-7.897, 8.253, 5.5], [2.507, 3.834, 5.5], [-2.08, 3.834, 5.5], [-11.342, 12.121, 5.567], [-15.929, 12.121, 5.567], [-5.526, 7.701, 5.567], [-10.113, 7.701, 5.567], [0.29, 3.282, 5.567], [-4.297, 3.282, 5.567], [-10.263, 10.007, 5.92], [-11.492, 14.427, 5.92], [-4.447, 5.588, 5.92], [-5.675, 10.007, 5.92], [-16.079, 14.427, 5.92], [0.141, 5.588, 5.92], [-7.956, 10.713, 7.037], [-12.544, 10.713, 7.037], [-2.14, 6.293, 7.037], [-6.728, 6.293, 7.037], [-13.772, 15.132, 7.037], [-0.912, 1.873, 7.037], [-12.597, 13.082, 7.468], [-17.184, 13.082, 7.468], [-6.781, 8.662, 7.468], [-11.368, 8.662, 7.468], [-0.965, 4.243, 7.468], [-5.552, 4.243, 7.468], [-10.292, 12.485, 7.722], [-14.879, 12.485, 7.722], [-4.476, 8.066, 7.722], [-9.063, 8.066, 7.722], [1.34, 3.646, 7.722], [-3.247, 3.646, 7.722], [-10.279, 10.122, 8.917], [-11.508, 14.541, 8.917], [-4.463, 5.702, 8.917], [-5.691, 10.122, 8.917], [-16.095, 14.541, 8.917], [0.125, 5.702, 8.917], [-7.987, 9.555, 9.205], [-12.574, 9.555, 9.205], [-2.171, 5.136, 9.205], [-6.758, 5.136, 9.205], [-13.803, 13.975, 9.205], [-0.942, 0.716, 9.205], [-8.063, 11.915, 9.494], [-12.65, 11.915, 9.494], [-2.247, 7.495, 9.494], [-6.834, 7.495, 9.494], [-13.879, 16.334, 9.494], [-1.018, 3.076, 9.494], [-10.361, 12.526, 10.753], [-14.956, 12.528, 10.744], [-4.542, 8.123, 10.739], [-9.136, 8.128, 10.751], [1.269, 3.696, 10.746], [-3.311, 3.694, 10.74], [-9.173, 10.447, 10.991], [-13.761, 10.431, 10.965], [-3.358, 6.025, 10.967], [-7.947, 6.032, 10.974], [-14.997, 14.855, 10.97], [-2.132, 1.604, 10.98], [-11.479, 9.93, 11.33], [-12.716, 14.346, 11.315], [-5.667, 5.528, 11.318], [-6.894, 9.949, 11.319], [0.144, 1.089, 11.321], [-1.083, 5.522, 11.319], [-8.17, 11.978, 12.513], [-12.779, 11.96, 12.478], [-2.359, 7.564, 12.477], [-6.935, 7.573, 12.48], [-14.005, 16.375, 12.483], [-1.123, 3.133, 12.497], [-10.55, 11.458, 12.918], [-11.768, 15.865, 12.892], [-4.692, 7.059, 12.911], [-5.923, 11.481, 12.888], [1.122, 2.606, 12.901], [-0.109, 7.05, 12.905], [-9.255, 9.396, 13.178], [-10.498, 13.803, 13.137], [-3.45, 4.978, 13.126], [-4.664, 9.404, 13.142], [-15.076, 13.797, 13.143], [1.134, 4.965, 13.147], [-11.578, 9.948, 14.388], [-12.813, 14.342, 14.347], [-5.746, 5.541, 14.366], [-6.95, 9.982, 14.37], [0.044, 1.076, 14.325], [-1.196, 5.531, 14.326], [-11.568, 12.237, 14.437], [-12.789, 16.65, 14.468], [-5.702, 7.836, 14.465], [-6.966, 12.283, 14.567], [0.09, 3.411, 14.566], [-1.12, 7.835, 14.469], [-9.271, 11.867, 14.799], [-13.87, 11.785, 14.762], [-3.359, 7.403, 14.783], [-7.957, 7.368, 14.759], [-15.069, 16.252, 14.792], [-2.153, 3.006, 14.784], [-8.984, 9.33, 16.765], [-4.963, 9.171, 16.735], [-11.971, 12.337, 17.071], [-8.757, 13.142, 17.54], [-16.965, 15.161, 17.193], [-12.825, 16.073, 17.097], [-21.321, 18.05, 16.742], [-17.02, 18.463, 16.802], [-6.533, 11.01, 19.95], [-6.125, 7.017, 19.796], [-10.87, 14.454, 20.171], [-10.334, 10.572, 20.177], [-15.196, 17.507, 20.042], [-14.637, 13.764, 20.008], [-19.734, 20.782, 19.792], [-19.151, 16.928, 19.897], [-8.19, 8.782, 22.811], [-4.33, 9.334, 22.811], [-12.552, 12.096, 22.811], [-8.692, 12.649, 22.811], [-16.914, 15.411, 22.811], [-13.054, 15.964, 22.811], [-21.276, 18.726, 22.811], [-17.416, 19.278, 22.811], [-6.511, 10.992, 25.585], [-6.009, 7.124, 25.585], [-10.873, 14.306, 25.585], [-10.371, 10.439, 25.585], [-15.235, 17.621, 25.585], [-14.733, 13.754, 25.585], [-19.597, 20.936, 25.585], [-19.095, 17.068, 25.585]]}, "work_of_adhesion_is_capped": "The calculated work to part is larger than the metal's own work of cohesion, so the work of adhesion is the latter. The work to part is the interface's, and a margin of under about 0.1 J/m² doesn't settle which would break first.", "notes_on_the_results": {"warnings": ["The first layer's atoms have moved sideways against one another by 0.6 Å in rms, so that layer has turned or rearranged under the rest of the film, and the results are for that structure. In PET-MAD this placing takes 1.95 J/m² to part, against a median of 1.95 for all 16."]}, "run_times": ["search of a film's placings with PET-MAD (140 atoms): 118 s on 16 vCPUs (AMD EPYC).", "r²SCAN+rVV10 relaxation of a slab, 5 runs (32 to 140 atoms): 51 to 511 s each on 16 vCPUs (AMD EPYC, Intel Xeon)."]}